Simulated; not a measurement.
{"formula": "HfRh3B", "space_group": "Pm-3m", "property": "Seebeck coefficient against doping and temperature", "of": {"carriers": "holes"}, "method": {"name": "Boltzmann equation at a constant relaxation time, on HSE06's bands with spin–orbit coupling", "program": "The DFT code and BoltzTraP2 26.3.1", "known_error": "In our tests on five undoped semimetals at 300 K, it had the wrong sign in two, and missed the measured coefficients by 8 to 79 μV/K, while it gave another, Fe₂VAl, a false gap of about 1 eV. In later tests with the DFT code on ScAs and WSi₂, whose bands overlap by over 1 eV, it had the right signs, and missed their small coefficients by up to 7 μV/K. In our tests on 16 doped crystals with gaps under 1 eV in r²SCAN, it missed 66 measured coefficients by 20 μV/K in the median, and nine in ten by under 70. Our tests had bands that were fitted to HSE06's levels at fewer k-points."}, "notes": ["The undoped values hang on the gap, and the coefficient above all on the assumption that electrons and holes have the same relaxation time.", "Each mass is that of one parabolic band with as many holes and the same conductivity or Seebeck coefficient. Those are of the holes alone, and count the undoped crystal's own among them.", "While one sign of carrier conducts, the coefficient depends on how the relaxation time changes with energy, and not on its length. The second set of values has scattering in proportion to the density of states, which in doped crystals missed measurements by more, nearly always falling short, and sometimes had the wrong sign.", "Doping only moves the Fermi level in the static crystal's bands, which is crude at 10²¹ per cm³. Phonon drag and polarons are left out, and whether the crystal can be so doped or so heated isn't calculated."], "caution": "Some of these results are doubtful; see the notes after them.", "structure": {"cell": {"a": 4.096}, "sites": [["Hf", "1a", 0, 0, 0], ["Rh", "3c", 0, 0.5, 0.5], ["B", "1b", 0.5, 0.5, 0.5]], "relaxed_in": "r²SCAN", "starting_structure": "a calculated one from the Materials Project"}, "values": {"net_doping_per_cm3": [1e+18, 1e+19, 1e+20, 1e+21], "seebeck_coefficient_microvolt_per_K": {"300 K": [15, 234, 240, 73], "600 K": [-23, 4, 193, 129], "900 K": [-33, -23, 77, 166]}, "seebeck_coefficient_with_scattering_by_density_of_states_microvolt_per_K": {"300 K": [-239, -233, 150, 58], "600 K": [-146, -153, -162, 72], "900 K": [-109, -112, -134, -8]}, "conductivity_over_relaxation_time_1e18_per_ohm_m_s": {"300 K": [0.66, 0.77, 4.7, 37], "600 K": [4.1, 4.0, 5.2, 33], "900 K": [9.1, 8.9, 8.7, 31]}, "undoped_seebeck_coefficient_microvolt_per_K": {"300 K": -15, "600 K": -26, "900 K": -34}, "undoped_seebeck_coefficient_with_scattering_by_density_of_states_microvolt_per_K": {"300 K": -234, "600 K": -145, "900 K": -108}, "undoped_conductivity_over_relaxation_time_1e18_per_ohm_m_s": {"300 K": 0.67, "600 K": 4.1, "900 K": 9.1}, "undoped_carriers_of_each_sign_per_cm3": {"300 K": 4.6e+18, "600 K": 2.8e+19, "900 K": 6.7e+19}, "fermi_level_below_the_valence_band_top_eV": {"300 K": [-0.09, -0.07, -0.01, 0.09], "600 K": [-0.14, -0.14, -0.07, 0.08], "900 K": [-0.2, -0.19, -0.14, 0.04]}, "conductivity_mass_in_electron_masses": {"300 K": [0.58, 0.58, 0.6, 0.76], "600 K": [0.72, 0.72, 0.73, 0.85], "900 K": [0.85, 0.85, 0.86, 0.94]}, "seebeck_mass_in_electron_masses": {"300 K": [3.1, 3.1, 3.0, 2.5], "600 K": [2.7, 2.7, 2.7, 2.5], "900 K": [2.6, 2.6, 2.6, 2.6]}, "highest_power_factor_over_relaxation_time_1e10_W_per_m_K2_s": {"300 K": 32, "600 K": 58, "900 K": 84}, "doping_at_that_power_factor_per_cm3": {"300 K": 3e+20, "600 K": 7e+20, "900 K": 1e+21}, "seebeck_coefficient_at_that_power_factor_microvolt_per_K": {"300 K": 168, "600 K": 156, "900 K": 166}, "gap_of_these_bands_eV": 0.11}, "ground_state": {"method": "r²SCAN", "program": "dft", "energy_above_hull_meV_per_atom": 43, "magnetic_order": "none"}, "notes_on_the_results": {"notes": ["HSE06's levels were calculated at every k-point. A rough fit to them, from r²SCAN's bands, served only to choose the first of those k-points.", "The bands have a gap of 0.11 eV, against a gap of 0.05 eV in r²SCAN with spin–orbit coupling. A narrow gap or an overlap can change much with the method, and these results with it. HSE06 was made self-consistent on a thin k-mesh, which can widen a narrow gap by about 0.05 eV.", "Within 0.3 eV of their top, the valence bands have maxima at a point near k = (0.18, 0, 0) (6 valleys) and at a point near k = (0.5, 0.5, 0.45) (one valley, 0.09 eV lower). Here k is in the reciprocal axes of the conventional cell. Valleys with a barrier of under 15 meV between them count as one. Where two bands cross, the interpolation can make the crossing look like a valley.", "The sums count the calculated bands' states within 1.2 eV of the band edges, with BoltzTraP2's limit on the Fermi function's argument (fd._FD_XMAX) set to 60. For the second set, our script finds the mean squared velocity at each energy in bins of 0.005 meV, on up to eight randomly shifted k-meshes.", "BoltzTraP2 interpolated the bands from 197 k-points that symmetry leaves distinct, and misses further points near the edges by about 1 meV. As a check, the sums were repeated with those further points in the interpolation, and on a coarser mesh of the interpolated bands, each time with other random shifts. That changes the given tables of Seebeck coefficients and conductivities by 1% or less, with a coefficient's size taken as at least 86 μV/K and at most 500.", "If the real crystal has a gap, even HSE06 may leave it too narrow or closed, since the structure was relaxed without one, which can move the bonds that set it.", "The undoped crystal's own electrons and holes change the coefficient by 10 μV/K or more up to 10¹⁹ per cm³ at 300 K, up to 10²⁰ at 600 K and up to 10²¹ at 900 K, and the second set's often at heavier doping and lower temperature too. Those values, of which some even have their sign reversed, hang on the gap, and on giving electrons and holes the same relaxation time.", "The highest power factor is sought among the dopings of 10¹⁷ to 10²¹ per cm³ that give the coefficient the carriers' own sign, and leave the Fermi level within 0.5 eV of the gap. At 900 K it is still rising at one of those limits.", "The remaining notes are on the crystal's structure and ground state.", "The ground state's bands, in r²SCAN, touch or overlap only slightly, and that functional can close a real gap."]}, "run_times": {"this_property": ["r²SCAN+SOC single point with band energies, 6 runs (5 atoms, 686 k-points): from 11 s (bands at 5 k-points) to 24 s (bands at 61 k-points) on 4 vCPUs (AMD EPYC), summing to 92 s.", "r²SCAN+SOC single point with band energies, 2 runs (5 atoms, 686 k-points): 12 s (bands at 77 k-points) and 15 s (bands at 119 k-points) on 16 vCPUs (AMD EPYC).", "Gaussian-process model of a hybrid's correction to the bands, 5 runs: 1 to 2 s each on 4 vCPUs, summing to 8 s.", "HSE06+SOC single point with band energies, 3 runs (5 atoms, 54 k-points, light settings): from 44 s (bands at 20 k-points) to 3.6 min (bands at 296 k-points) on 16 vCPUs, summing to 5.1 min.", "HSE06+SOC single point with band energies, 2 runs (5 atoms, 54 k-points, bands at 20 k-points, light settings): 24 to 25 s each on 16 vCPUs (AMD EPYC).", "BoltzTraP2, band interpolation and Boltzmann transport, 3 runs (5 atoms, 6 bands): from 18 s to 59 s (both of those: 197 irreducible k-points) on 4 vCPUs (AMD EPYC), summing to 96 s.", "BoltzTraP2, band interpolation and search for valleys (5 atoms, 6 bands, 197 irreducible k-points): 8 s on 4 vCPUs (AMD EPYC).", "Together these used 1.9 vCPU-hours."]}}